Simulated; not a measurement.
{"defect": "a regular Hf atom, as a place where a carrier may trap itself", "place": "0.7 Å into the amorphous HfO₂ from interface 2, the first interface of SiO₂ with HfO₂", "stack": "La-doped HfO₂/SiO₂ on Si(001)", "series": ["regular sites of one stack as traps, in a stack of La-doped HfO₂/SiO₂ on Si(001)"], "model": "The clean cell has 287 atoms and is 10.9 × 10.9 Å in the plane. It repeats 16 Å of Si, 6 Å of amorphous SiO₂, 11 Å of amorphous HfO₂ and 6 Å of amorphous SiO₂, with no vacuum. The cell is a periodic stack of 16 Å of Si(001), at its own r²SCAN lattice in the plane, and 11 Å of amorphous HfO₂, of about 9.0 g/cm³, with 6 Å of amorphous SiO₂ between them on each side. Two La atoms (1.7×10¹⁴ cm⁻²) lie at each interface of the SiO₂ with the HfO₂, as a dipole layer. The channel's two faces have 24 Si–O and 4 Si–H bonds, and 2 Si–Si between their own atoms. The film has just enough oxygen to close every shell. The learned potentials NEP89 and PET-MAD melted the film and cooled it over about 160 ps, with restraints that kept the faces' chosen bonds, the layers and a small dipole, and kept it from crystallising. It was chosen from several such quenches for a clean gap and a weak field in the channel, in r²SCAN. r²SCAN made and undid 24 defects in it, to let it settle, and relaxed its atoms and its period. A real interface has many local structures, and this is only one model.", "method": "Plane-wave PAW DFT in our DFT code, with waves that fade out about a cutoff of 510 eV and end at 561, the one k-point (¼, ¼, ¼) and 0.01 eV of Gaussian smearing. The meta-GGA r²SCAN and the screened hybrid HSE06 each relaxed all the atoms, at a fixed lattice. The learned potential PET-MAD, which knows no charge, relaxed 32 starts near this site and proposed 3 forms. Rough neutral single points, and then the relaxed states' orbitals, suggested which charges could be stable with the Fermi level between about -1.6 and 2.7 eV on HSE06's scale below. No charge past ±4 was tried, nor past ±2 in a cell that differs from the clean one only by an O atom or an added H. r²SCAN relaxed the likeliest forms, and some that were built by rule, with the charge 0 or −1. In each charge that it held, it also relaxed any new form among the lowest two that another learned potential found from those forms and 32 or more distortions. That search had two rounds, whose starts and forms are counted together, repeats included. The second had more and other distortions, and handed up to twice as many forms to r²SCAN. HSE06 relaxed the lowest of them and further starts, with the charge 0 or −1. Each charge's lowest state was then solved again, in every functional, with a free spin and a search for lower electronic states. A charge counts only if it stays at the defect. Its periodic images are removed by this study's own solution of Komsa and Pasquarello's model, with a Gaussian charge and a fitted dipole between layers of calculated permittivity, lined up at the far atoms. As a check, HSE06 relaxed each state again in a cell of twice the area, without that search. A layer's band edges are calculated apart, in the same functional on a k-mesh, and lined up by the potential at its inner atoms. They are the bulk material's, and lack a thin layer's confinement, though a monolayer's are those of the lone sheet. A crystal's have r²SCAN's shift from spin–orbit coupling, which nothing else has, and a glass's lie in the tails of its bands. No energy has vibrations or temperature.", "known_errors": "Against 10 measured levels of dangling bonds at Si and SiC under SiO₂, HSE06 was 0.58 eV off on average (28% of the gap). That failed our check, as it did no better between like cases than predicting no change. On Si its +1/0 levels were on average 0.31 eV too low (28%), and its 0/−1 levels 0.13 eV too high (12%). On SiC those of a C adatom over a second-layer C, which may not be the measured centre, were 2.01 eV too high (62%). Against 46 measured levels of main-group defects in bulk crystals, placed in the middle of such stacks' channels, HSE06 gave a value for 43, and was 0.13 eV off on average (7% of the gap). That missed our marks, but beat predicting no change between like cases. Against 24 measured levels of transition metals placed likewise, HSE06 was 0.18 eV off on average (13% of the gap). That passed our check. Against 9 measured levels in insulators, which are less surely assigned, HSE06 gave a value for 7, and was 0.54 eV off on average (8% of the insulator's calculated gap), mostly too low. That missed our marks, but beat predicting no change between like cases. Against 36 measured valence offsets at insulators, HSE06 was 0.73 eV off on average (36% of their size), mostly too low. That missed our marks, but beat predicting no change between like cases. HSE06's isotropic hyperfine couplings were a median of 22% from 9 measured ones. That missed our marks, but beat predicting no change between like cases. A 4×4 k-mesh moved r²SCAN's formation energies of seven defects by up to 0.03 eV (about 1%) in a stack on Si that is 12 Å wide, and a Si vacancy's by 0.18 eV (about 5%) in one of 11 Å. The search for forms had one round unless the method says two, and it can miss a lower one, above all in a glass. After one round, a harder search put some charge over 0.1 eV lower in r²SCAN in 18 of 70 random defects, by 0.55 eV on average (19% of those formation energies) and up to 1.3. After two, a third round did so in 8 of 50 others, by 0.47 eV on average (23% of those formation energies) and up to 1.0. A state with fewer than two unpaired electrons had our DFT code's light search for lower electronic states, and its standard one lowered none of 180 such states. In 139 defects, VASP's r²SCAN levels on the same structures differed by 0.02 eV on average (0.8% of the first layer's HSE06 gap).", "notes": ["The clean stack has this site as it stands, so the formation energies are only those of charging or reshaping it.", "None of the other charges that were tried gave HSE06 a deep level in that range. This cell can't show a shallow level.", "The defect may have further levels in its own layer's wider gap, since a charge whose orbital lies in the bands of Si can't be kept on it here."], "conventions": "Edges, levels and orbitals count from each functional's own valence edge of Si, where that layer comes nearest to the defect. A formation energy has the Fermi level there. Atoms keep their numbers in the clean stack. The near atoms' places count from the defect's centre, with z across the layers. Each is at its periodic image nearest that, so a bond may cross the cell's edge. An IAO charge is an atom's charge in our DFT code's intrinsic atomic orbitals.", "the_site_in_the_clean_stack_in_HSE06": {"atoms": [{"atom": "Hf167", "bonds_angstrom": ["O 1.931", "O 1.975", "O 2.052", "O 2.094", "O 2.183"], "iao_charge": 1.63}]}, "band_edges_eV": {"HSE06": {"Si": {"valence": 0.0, "conduction": 1.13}, "amorphous SiO₂": {"valence": -3.7, "conduction": 3.77}, "amorphous HfO₂": {"valence": -2.36, "conduction": 3.19}}, "HISS": {"Si": {"valence": 0.0, "conduction": 1.41}, "amorphous SiO₂": {"valence": -4.21, "conduction": 4.33}, "amorphous HfO₂": {"valence": -2.73, "conduction": 3.63}}, "TASK": {"Si": {"valence": 0.0, "conduction": 1.0}, "amorphous SiO₂": {"valence": -3.45, "conduction": 5.04}, "amorphous HfO₂": {"valence": -2.11, "conduction": 3.21}}, "r²SCAN": {"Si": {"valence": 0.0, "conduction": 0.76}, "amorphous SiO₂": {"valence": -3.1, "conduction": 3.26}, "amorphous HfO₂": {"valence": -1.87, "conduction": 2.58}}, "G₀W₀ from HSE06, in the bulk crystal, on HSE06's scale, with no like correction to the defect's levels": {"known_error": "G₀W₀'s edges aren't shown to be better than the hybrids'. It has no vertex terms or vibrations, its gap of Si is 1.41 eV, or 26% over the 1.12 measured at room temperature, and a start from r²SCAN made seven crystals' gaps 6 to 15% narrower.", "Si": {"valence": -0.55, "conduction": 0.86}}}, "lowest held charges as the Fermi level rises through the gap of Si": {"HSE06": ["0"], "HISS": ["0"], "TASK": ["0"], "r²SCAN": ["0"]}, "charge_states": [{"charge": "0", "formation_energy_eV": {"HSE06": 0.0, "HISS": 0.0, "r²SCAN": 0.0}, "in_HSE06": {"net_spin_moment_mu_B": 0, "atoms": [{"atom": "Hf167", "bonds_angstrom": {"O239": 1.931, "O140": 1.975, "O211": 2.052, "O207": 2.095, "O123": 2.183}, "iao_charge": 1.63, "iao_charge_in_the_clean_stack": 1.63}], "largest_move_of_a_host_atom_angstrom": {"within 5 Å": 0.0, "beyond": 0.0}, "included_correction_for_periodic_images_eV": 0.0, "near_atoms_angstrom": {"Hf167": [0.0, 0.0, 0.0], "O239": [1.26, 0.28, 1.44], "O140": [1.0, 0.28, -1.68], "O211": [0.12, -2.0, -0.44], "O207": [-0.91, 1.82, -0.49], "O123": [-2.03, -0.77, 0.22], "O276": [-0.81, -2.07, 2.24], "Si213": [-1.81, 2.01, -1.83], "Hf137": [-1.58, -2.87, 0.23], "Si178": [1.95, -0.51, -2.68], "O155": [-2.66, 0.71, -2.22], "O280": [3.6, 0.01, 0.12], "O193": [2.85, -1.61, -1.86], "Hf125": [-3.61, -0.58, -1.04], "Hf242": [2.99, 0.52, 2.41], "O186": [-2.57, 2.18, 2.0], "O191": [-0.87, 2.51, -3.03]}}, "change of HSE06's formation energy in a cell of twice the area, eV": 0.0}], "charges_tried_and_not_held": {"HSE06": {"−1": "an electron lay in the stack's own empty states, wholly or in part"}, "r²SCAN": {"−1": "an electron lay in the stack's own empty states, wholly or in part"}}, "run_times": ["r²SCAN relaxation in our DFT code (287 atoms): 182 s on 16 vCPUs (AMD EPYC).", "search of the defect's forms with the learned potential PET-MAD, 2 runs (287 atoms): 179 to 260 s each on 16 vCPUs (AMD EPYC).", "r²SCAN single point with a search for lower states in our DFT code (287 atoms): 214 s on 32 vCPUs (AMD EPYC).", "r²SCAN rough single points on the proposed forms in our DFT code, 2 runs (287 atoms): 59 to 134 s each on 16 vCPUs (Intel Xeon, Intel Xeon 6975P-C).", "r²SCAN relaxation in our DFT code, 3 runs (287 atoms): 13 to 30 s each on one H100.", "relaxations with a learned potential, and not DFT, 2 runs (287 atoms): 9 to 13 s each on one shared H100.", "r²SCAN single point with a search for lower states in our DFT code (287 atoms): 20 s on one H100.", "HSE06 relaxation in our DFT code (287 atoms): 473 s on 32 vCPUs (AMD EPYC).", "HSE06 single point with a search for lower states in our DFT code (287 atoms): 79 s on one H200.", "HSE06 relaxation in our DFT code, 3 runs (287 to 574 atoms): 29 to 51 s each on one H100.", "HSE06 single point with a search for lower states in our DFT code (287 atoms): 88 s on one H100.", "HISS single point with a search for lower states in our DFT code (287 atoms): 105 s on one H100.", "HISS single point with a search for lower states in our DFT code (287 atoms): 97 s on one H200.", "TASK single point with a search for lower states in our DFT code (287 atoms): 21 s on one H100.", "TASK single point with a search for lower states in our DFT code (287 atoms): 197 s on 32 vCPUs (AMD EPYC).", "HSE06 relaxation in our DFT code (574 atoms): 92 s on one H200."]}